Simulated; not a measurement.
{"material": "amorphous La₀.₇Zr₀.₃O₁.₆₅ on Si₃Ge", "family": "amorphous insulators on silicon, germanium and other cubic channels", "design": {"channel": "Si3Ge", "host": "La", "guest": "Zr", "share": 0.3, "nitrogen": 0}, "what": "one cell of amorphous La₀.₇Zr₀.₃O₁.₆₅", "formula": "La26Zr11O61", "method": "Quenched from the melt with the learned potential PET-MAD, which also gave the vibrations, and relaxed with its cell in r²SCAN (our DFT code). The gap with vibrations is from one snapshot, so its difference from the gap at rest is noisy. A gap is at Γ. It passes over one filled level for every 20 anions, and up to as many empty ones that are spread over fewer than ten atoms. The optical permittivity is from r²SCAN in VASP.", "check_against_measurements": {"summary": "This method failed its check, against internal photoemission from one group on 12 channels and photoemission from seven groups on silicon. Between channels, a change in the insulator's conduction edge over the channel's valence edge was 0.68 eV off (root mean square), where 0.5 was allowed and predicting no change gives 0.70. A change of insulator was 0.69 eV off for electrons, against 0.64, and 0.87 for holes, against 0.92. Without silica, both were about twice as far off as predicting no change. Against internal photoemission, the conduction edges of insulators other than silica lay 0.5 eV too low on silicon, on average, and 0.5 eV too high on germanium. Barriers for holes were 0.7 eV too high on average, and Al₂O₃'s and HfO₂'s on silicon 0.9 to 2.3 eV too high. Nine of the alloy channels weren't compared, SiGe among them. The channel's gap, which the barrier for electrons subtracts, is unchecked, as are the density, the permittivity and the bonds.", "properties": {}}, "caveats": ["By our own rule, a cell is partly crystallised if its cations' strongest Bragg peak is over half a perfect crystal's. Glassy ones have 0.15 to 0.4 of it, and some lie between.", "The hybrid's gaps of these glasses can miss those of real films by about 2 eV either way. Silica's is 9.9 eV against a measured 8.9 (Afanas'ev and Stesmans, 2000)."], "quench_ps": 13.8, "partly_crystallised": false, "density_g_cm3": 5.747, "optical_permittivity_zz": 4.124, "gap_ev": {"r2scan": 4.222, "hse06": 5.242, "dielectric_dependent_pbe0": 5.917, "dielectric_dependent_pbe0_with_vibrations": 5.656}, "cations": {"La": {"anions_around": 6.5, "median_bond_angstrom": 2.457}, "Zr": {"anions_around": 5.545, "median_bond_angstrom": 2.094}}, "largest_force_left_ev_angstrom": 0.036, "structure_from_learned_potential": {"lattice_angstrom": [[11.72, 0.0, 0.0], [0.0, 11.72, 0.0], [0.0, 0.0, 11.72]], "sites_fractional": [["La", 0.885, 0.2536, 0.019], ["O", 0.2718, 0.4279, 0.546], ["O", 0.5285, 0.3008, 0.319], ["Zr", 0.803, 0.6385, 0.2286], ["La", 0.4671, 0.1771, 0.4618], ["La", 0.9633, 0.6036, 0.9723], ["Zr", 0.4382, 0.1609, 0.9349], ["La", 0.6831, 0.4126, 0.4], ["O", 0.0467, 0.4207, 0.5015], ["O", 0.9164, 0.9698, 0.5831], ["O", 0.7231, 0.3289, 0.0951], ["La", 0.9496, 0.8104, 0.4535], ["O", 0.3724, 0.9123, 0.7255], ["O", 0.8371, 0.2501, 0.8353], ["O", 0.776, 0.0775, 0.0491], ["Zr", 0.1636, 0.1243, 0.0294], ["La", 0.2175, 0.8612, 0.9026], ["O", 0.5575, 0.3306, 0.5696], ["La", 0.4131, 0.4117, 0.6855], ["Zr", 0.1822, 0.2827, 0.5305], ["O", 0.7472, 0.0228, 0.2863], ["O", 0.0187, 0.4093, 0.9864], ["O", 0.2997, 0.1085, 0.1435], ["O", 0.6628, 0.446, 0.8086], ["Zr", 0.4064, 0.7378, 0.6802], ["La", 0.3252, 0.8263, 0.426], ["O", 0.2804, 0.2254, 0.3939], ["O", 0.792, 0.4584, 0.5769], ["La", 0.8517, 0.1062, 0.4445], ["La", 0.3356, 0.3151, 0.1982], ["La", 0.1326, 0.6157, 0.7042], ["O", 0.5269, 0.6286, 0.9889], ["Zr", 0.6688, 0.9872, 0.9468], ["O", 0.0478, 0.2044, 0.4361], ["La", 0.1546, 0.7706, 0.1799], ["La", 0.7048, 0.5985, 0.6823], ["O", 0.9996, 0.4711, 0.7634], ["La", 0.6281, 0.8983, 0.3807], ["O", 0.7955, 0.7895, 0.3151], ["O", 0.2849, 0.6884, 0.5744], ["La", 0.6185, 0.9393, 0.6763], ["O", 0.4845, 0.831, 0.2666], ["O", 0.7861, 0.9858, 0.8122], ["O", 0.495, 0.05, 0.3018], ["O", 0.8522, 0.2307, 0.6086], ["Zr", 0.6706, 0.7153, 0.9578], ["La", 0.317, 0.5623, 0.9641], ["O", 0.4894, 0.2532, 0.0691], ["O", 0.9848, 0.6985, 0.611], ["O", 0.799, 0.6797, 0.8462], ["O", 0.6008, 0.8397, 0.8561], ["O", 0.9837, 0.9716, 0.3271], ["La", 0.9518, 0.1087, 0.7406], ["O", 0.494, 0.8229, 0.5461], ["La", 0.1918, 0.5581, 0.4094], ["La", 0.905, 0.8275, 0.7416], ["O", 0.3146, 0.6599, 0.2943], ["O", 0.263, 0.9198, 0.2684], ["O", 0.105, 0.9563, 0.0511], ["O", 0.2401, 0.2886, 0.9854], ["O", 0.1176, 0.7442, 0.3787], ["O", 0.161, 0.6422, 0.0308], ["O", 0.5743, 0.0961, 0.8355], ["O", 0.3105, 0.2009, 0.6346], ["O", 0.2991, 0.6988, 0.8122], ["La", 0.8772, 0.9305, 0.164], ["O", 0.4753, 0.3033, 0.8429], ["La", 0.4819, 0.6447, 0.1993], ["La", 0.9915, 0.3499, 0.2952], ["O", 0.2466, 0.9968, 0.5147], ["La", 0.6368, 0.1717, 0.1962], ["O", 0.3373, 0.828, 0.0674], ["La", 0.5893, 0.4214, 0.9954], ["O", 0.878, 0.5144, 0.3091], ["O", 0.4117, 0.4752, 0.1167], ["O", 0.7574, 0.5975, 0.0652], ["Zr", 0.2634, 0.0342, 0.6783], ["O", 0.0525, 0.1811, 0.9058], ["O", 0.7145, 0.8475, 0.0563], ["Zr", 0.4041, 0.9577, 0.167], ["O", 0.1202, 0.9774, 0.7462], ["O", 0.0825, 0.2703, 0.6873], ["O", 0.2398, 0.4577, 0.8083], ["O", 0.0518, 0.7354, 0.8434], ["O", 0.5029, 0.5991, 0.6899], ["O", 0.5214, 0.0279, 0.0457], ["O", 0.9468, 0.7229, 0.1446], ["La", 0.6737, 0.2671, 0.7307], ["O", 0.7388, 0.7919, 0.6228], ["O", 0.0577, 0.1877, 0.1589], ["La", 0.1544, 0.0762, 0.3201], ["O", 0.1718, 0.422, 0.2742], ["O", 0.6384, 0.0593, 0.5197], ["Zr", 0.118, 0.344, 0.863], ["O", 0.7979, 0.2693, 0.336], ["O", 0.2917, 0.0698, 0.8964], ["Zr", 0.9387, 0.3829, 0.6271], ["O", 0.646, 0.5859, 0.2957]]}, "structure_after_r2scan": {"lattice_angstrom": [[11.333, -0.102, 0.119], [-0.102, 11.991, 0.149], [0.119, 0.149, 11.892]], "sites_fractional": [["La", 0.8906, 0.2567, 0.0194], ["O", 0.2685, 0.4198, 0.5382], ["O", 0.5185, 0.299, 0.3212], ["Zr", 0.7985, 0.6414, 0.2216], ["La", 0.4637, 0.1709, 0.4695], ["La", 0.9666, 0.6099, 0.9731], ["Zr", 0.4299, 0.1746, 0.9415], ["La", 0.6675, 0.4206, 0.3979], ["O", 0.0396, 0.4129, 0.4837], ["O", 0.8787, 0.9874, 0.6043], ["O", 0.7436, 0.3408, 0.1127], ["La", 0.9409, 0.8078, 0.459], ["O", 0.3534, 0.899, 0.7253], ["O", 0.7871, 0.1807, 0.8712], ["O", 0.7856, 0.0872, 0.0747], ["Zr", 0.158, 0.1078, 0.0337], ["La", 0.2446, 0.8533, 0.9061], ["O", 0.5486, 0.3211, 0.5687], ["La", 0.4118, 0.4231, 0.6725], ["Zr", 0.1748, 0.2772, 0.5296], ["O", 0.7482, 0.0288, 0.2963], ["O", 0.0268, 0.4103, 0.9513], ["O", 0.2929, 0.1096, 0.1514], ["O", 0.6936, 0.4362, 0.8279], ["Zr", 0.4394, 0.7319, 0.6863], ["La", 0.3202, 0.8152, 0.435], ["O", 0.2753, 0.2229, 0.3963], ["O", 0.7797, 0.4665, 0.5589], ["La", 0.8405, 0.1119, 0.4544], ["La", 0.3411, 0.3149, 0.2048], ["La", 0.1479, 0.6217, 0.7017], ["O", 0.5241, 0.6339, 0.9803], ["Zr", 0.6853, 0.0329, 0.9482], ["O", 0.0392, 0.1964, 0.4452], ["La", 0.1508, 0.7698, 0.1833], ["La", 0.7311, 0.5968, 0.6959], ["O", 0.9578, 0.5179, 0.7169], ["La", 0.624, 0.8993, 0.3824], ["O", 0.7887, 0.7885, 0.3068], ["O", 0.3077, 0.6721, 0.5768], ["La", 0.6642, 0.9279, 0.6675], ["O", 0.4845, 0.8367, 0.2701], ["O", 0.7851, 0.9594, 0.8274], ["O", 0.4902, 0.0523, 0.3057], ["O", 0.8388, 0.2428, 0.6316], ["Zr", 0.6669, 0.7334, 0.9417], ["La", 0.3183, 0.55, 0.9633], ["O", 0.5, 0.2649, 0.0671], ["O", 0.0493, 0.7574, 0.6106], ["O", 0.8164, 0.695, 0.8548], ["O", 0.5878, 0.7748, 0.7887], ["O", 0.981, 0.9642, 0.3372], ["La", 0.9392, 0.1165, 0.747], ["O", 0.5034, 0.8294, 0.5487], ["La", 0.1899, 0.5483, 0.4004], ["La", 0.9387, 0.8348, 0.7496], ["O", 0.3134, 0.6647, 0.2953], ["O", 0.2585, 0.9159, 0.2752], ["O", 0.0968, 0.9508, 0.0615], ["O", 0.2572, 0.2719, 0.9751], ["O", 0.0938, 0.7184, 0.3698], ["O", 0.1701, 0.6405, 0.04], ["O", 0.5631, 0.1001, 0.8377], ["O", 0.2905, 0.1842, 0.6315], ["O", 0.3209, 0.6881, 0.8145], ["La", 0.8758, 0.9336, 0.171], ["O", 0.467, 0.3088, 0.8354], ["La", 0.4771, 0.6624, 0.1844], ["La", 0.9802, 0.3466, 0.2926], ["O", 0.2385, 0.9839, 0.5084], ["La", 0.6387, 0.1771, 0.2052], ["O", 0.3496, 0.8342, 0.0749], ["La", 0.6072, 0.4367, 0.0097], ["O", 0.876, 0.5137, 0.2907], ["O", 0.415, 0.4794, 0.1215], ["O", 0.7446, 0.6128, 0.0605], ["Zr", 0.2514, 0.0179, 0.6684], ["O", 0.0502, 0.1758, 0.9084], ["O", 0.6916, 0.869, 0.0296], ["Zr", 0.4061, 0.9651, 0.1733], ["O", 0.1043, 0.9815, 0.7524], ["O", 0.0723, 0.29, 0.6938], ["O", 0.2423, 0.4565, 0.8013], ["O", 0.073, 0.7316, 0.8502], ["O", 0.5238, 0.5852, 0.6673], ["O", 0.5259, 0.0466, 0.0551], ["O", 0.9425, 0.7283, 0.1331], ["La", 0.6562, 0.2686, 0.7409], ["O", 0.7815, 0.7741, 0.6058], ["O", 0.0459, 0.1842, 0.1551], ["La", 0.154, 0.0723, 0.3256], ["O", 0.1696, 0.4164, 0.2671], ["O", 0.6343, 0.0579, 0.5223], ["Zr", 0.1387, 0.3277, 0.8589], ["O", 0.7868, 0.2741, 0.3525], ["O", 0.292, 0.0574, 0.9163], ["Zr", 0.9279, 0.3955, 0.6141], ["O", 0.6348, 0.5879, 0.2857]]}, "run_times": ["r²SCAN and HSE06 on the channel's crystal in our DFT code (8 atoms): 120 s on 16 vCPUs (Intel Xeon).", "melt, quench and vibrations of the glass with PET-MAD, 6 runs (98 atoms): 1,840 to 1,894 s each on 4 vCPUs (AMD EPYC).", "r²SCAN relaxation of the glass in our DFT code, 6 runs (98 atoms): 285 to 915 s each on 16 vCPUs (AMD EPYC, Intel Xeon).", "levels of the glass in our DFT code, once with HSE06 and twice with dielectric-dependent PBE0, 6 runs (98 atoms): 290 to 583 s each on 16 vCPUs (AMD EPYC).", "melt and quench of the insulator on the channel with PET-MAD, 10 runs (210 atoms): 434 to 1,147 s each on 16 vCPUs (AMD EPYC, Intel Xeon).", "r²SCAN relaxation of the stack in our DFT code, 10 runs (210 atoms): 219 to 472 s each on 16 vCPUs (AMD EPYC, Intel Xeon)."]}